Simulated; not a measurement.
{"material": "MoB", "structure_type": "space group Cmcm", "space_group": "Cmcm (63)", "method": "Plane-wave PAW DFT, on a perfect, fully ordered crystal. r²SCAN, PBEsol and RPBE each relaxed it at 0 K within its space group, and searched its primitive cell for a lower electronic or magnetic state. Each keeps its own lattice. The main method is r²SCAN, whose lattice and moments any further method takes, with no such search. Spin–orbit coupling is left out unless it's named. The linearised Boltzmann equation was solved with harmonic phonons and their couplings from density-functional perturbation theory. It leaves out thermal expansion, anharmonicity, defects, and scattering by other electrons or by spins. A mean resistivity is that of the mean conductivity. A mean free path is the Fermi surface's ρλ over the resistivity, unless it's weighted by the current.", "lab_check": "This method missed its lab check. At room temperature the main method differed from the measured phonon-limited resistivities of 10 compounds by a factor of 1.6 on average (7 too low). Studies of one compound can differ by 70%. It differed from 16 less certain values, most of which include defects' resistance, by a factor of 1.9 on average (15 too low).", "conventional_cell_by_method": {"r²SCAN": {"a_A": 3.147, "b_A": 8.4926, "c_A": 3.0827}, "PBEsol": {"a_A": 3.1323, "b_A": 8.4578, "c_A": 3.0695}, "RPBE": {"a_A": 3.1724, "b_A": 8.5602, "c_A": 3.1022}}, "primitive_cell_in_r²SCAN": {"vectors_A": [[1.5735, -4.2463, 0.0], [1.5735, 4.2463, 0.0], [0.0, 0.0, 3.0827]], "fractional_sites": [["Mo", 0.8556, 0.1444, 0.25], ["Mo", 0.1444, 0.8556, 0.75], ["B", 0.5598, 0.4402, 0.25], ["B", 0.4402, 0.5598, 0.75]]}, "by_method": {"r²SCAN": {"resistivity_uohm_cm": {"295 K": {"along a": 15.8, "along b": 12.3, "along c": 10.4, "mean": 12.5}, "373 K": {"along a": 21.3, "along b": 16.6, "along c": 14.0, "mean": 16.8}, "673 K": {"along a": 41.5, "along b": 32.4, "along c": 27.1, "mean": 32.6}}, "at_295_K": {"mean_free_path_nm": {"along a": 5.77, "along b": 6.39, "along c": 5.44}, "current_weighted_mean_free_path_nm": {"along a": 6.24, "along b": 7.12, "along c": 6.46}}, "on_the_0_K_Fermi_surface": {"electron_phonon_coupling": 0.579, "transport_coupling": {"along a": 0.612, "along b": 0.572, "along c": 0.627}, "log_mean_phonon_meV": 30.1, "squared_plasma_energy_eV2": {"along a": 37.6, "along b": 45.6, "along c": 58.6}}}, "PBEsol": {"resistivity_uohm_cm": {"295 K": {"along a": 15.1, "along b": 11.9, "along c": 10.4, "mean": 12.2}, "373 K": {"along a": 20.3, "along b": 16.0, "along c": 14.0, "mean": 16.4}, "673 K": {"along a": 39.6, "along b": 31.2, "along c": 27.0, "mean": 31.8}}, "at_295_K": {"mean_free_path_nm": {"along a": 5.74, "along b": 6.4, "along c": 5.44}, "current_weighted_mean_free_path_nm": {"along a": 6.19, "along b": 7.12, "along c": 6.46}}, "on_the_0_K_Fermi_surface": {"electron_phonon_coupling": 0.559, "transport_coupling": {"along a": 0.587, "along b": 0.551, "along c": 0.605}, "log_mean_phonon_meV": 30.0, "squared_plasma_energy_eV2": {"along a": 37.8, "along b": 45.7, "along c": 56.7}}}, "RPBE": {"resistivity_uohm_cm": {"295 K": {"along a": 17.3, "along b": 13.7, "along c": 11.7, "mean": 13.9}, "373 K": {"along a": 23.2, "along b": 18.4, "along c": 15.7, "mean": 18.6}, "673 K": {"along a": 44.6, "along b": 35.4, "along c": 30.0, "mean": 35.7}}, "at_295_K": {"mean_free_path_nm": {"along a": 5.18, "along b": 5.76, "along c": 4.92}, "current_weighted_mean_free_path_nm": {"along a": 5.6, "along b": 6.41, "along c": 5.83}}, "on_the_0_K_Fermi_surface": {"electron_phonon_coupling": 0.581, "transport_coupling": {"along a": 0.613, "along b": 0.576, "along c": 0.629}, "log_mean_phonon_meV": 28.5, "squared_plasma_energy_eV2": {"along a": 35.0, "along b": 41.9, "along c": 53.0}}}, "r²SCAN with spin–orbit coupling": {"resistivity_uohm_cm": {"295 K": {"along a": 16.2, "along b": 12.5, "along c": 10.6, "mean": 12.7}, "373 K": {"along a": 21.9, "along b": 16.9, "along c": 14.2, "mean": 17.1}, "673 K": {"along a": 42.5, "along b": 32.9, "along c": 27.5, "mean": 33.2}}, "at_295_K": {"mean_free_path_nm": {"along a": 5.69, "along b": 6.32, "along c": 5.37}, "current_weighted_mean_free_path_nm": {"along a": 6.17, "along b": 7.05, "along c": 6.37}}, "on_the_0_K_Fermi_surface": {"electron_phonon_coupling": 0.582, "transport_coupling": {"along a": 0.616, "along b": 0.576, "along c": 0.631}, "log_mean_phonon_meV": 30.1, "squared_plasma_energy_eV2": {"along a": 36.9, "along b": 45.0, "along c": 57.9}}}}, "mean_resistivity_at_295_K": {"range_across_methods_as_percent_of_their_mean": 14.0, "over_copper's_in_the_same_functional": {"r²SCAN": 7.52, "PBEsol": 7.5, "RPBE": 7.45, "r²SCAN with spin–orbit coupling": 7.67}}, "convergence_in_r²SCAN_at_295_K": {"meshes": {"electrons": [20, 20, 20], "phonons": [5, 5, 5], "scattering": [20, 20, 20]}, "compared_with": "only a scattering mesh of half the divisions", "largest_change_of_the_resistivity_along_an_axis_percent": -0.1}, "run_times": ["r²SCAN relaxation of the crystal, with a search for lower electronic states, in the DFT code (4 atoms): 60 s on 32 vCPUs (AMD EPYC).", "PBEsol relaxation of the crystal, with a search for lower electronic states, in the DFT code (4 atoms): 81 s on 32 vCPUs (Intel Xeon).", "RPBE relaxation of the crystal, with a search for lower electronic states, in the DFT code (4 atoms): 87 s on 32 vCPUs (Intel Xeon).", "r²SCAN phonons and phonon-limited resistivity, in the DFT code, 2 runs (4 atoms): 1,848 to 2,104 s each on 32 vCPUs (AMD EPYC 9755).", "PBEsol phonons and phonon-limited resistivity, in the DFT code, 2 runs (4 atoms): 983 to 1,059 s each on 32 vCPUs (Intel Xeon).", "RPBE phonons and phonon-limited resistivity, in the DFT code, 2 runs (4 atoms): 564 to 613 s each on 32 vCPUs (AMD EPYC).", "r²SCAN with spin–orbit coupling phonons and phonon-limited resistivity, in the DFT code, 2 runs (4 atoms): 7,849 to 8,855 s each on 32 vCPUs (Intel Xeon)."]}